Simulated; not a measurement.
{"formula": "PbZr3O4F6", "space_group": "Fm-3m", "property": "lattice thermal conductivity", "of": {"temperature_K": 600}, "method": {"name": "the phonons' Boltzmann equation with three-phonon, four-phonon and isotope scattering, and wave-like tunnelling between branches, on forces from r²SCAN", "program": "The DFT code, phono3py 4.13 and FourPhonon 1.3, with our own scripts for the force constants", "known_error": "In our test of r²SCAN near 300 K on 7 crystals with such strongly damped phonons, it was typically a factor of 1.4 from the measured value, and mostly too low."}, "notes": ["The crystal is taken as perfectly ordered, and any mixing of its elements on one kind of site, as in a solid solution, would usually lower the conductivity, and greatly if their masses differ widely.", "The conductivity is a mean over directions, for the perfect lattice as it is at 0 K, whether or not that survives to this temperature.", "The force constants were fitted to the forces in 28 randomly displaced supercells, with Born charges found by perturbation theory with r²SCAN.", "The strongest bonds set the cubic forces' share, which says little of a loosely held atom.", "The carriers' medians are weighted by the heat that each mode carries, and that of the free path needn't be the product of the other two. These medians follow whichever modes still carry the heat, so more scattering can raise them.", "Branches are counted from the lowest at each wavevector.", "The phonons' mesh has 125 wavevectors, and a listed mode's share of the heat is that of all its equivalent wavevectors together. The modes nearest Γ also stand for the longer waves that the mesh misses, so their shares, and those of the lowest frequencies, depend on the mesh.", "Tunnelling between branches is in the conductivity, and is left out of the shares of the heat and of the medians.", "Wavevectors q are in the reciprocal axes of the conventional cell.", "The vibrations are calculated without spin–orbit coupling, which can shift them with such heavy atoms.", "The remaining notes are on the crystal's structure and ground state.", "The gap in r²SCAN is typically 20 to 30% too narrow, by our tests.", "With spin–orbit coupling a gap in r²SCAN is usually too narrow, so it needn't be nearer the real one than the gap without."], "caution": "Some of these results are doubtful; see the notes after them.", "structure": {"cell": {"a": 10.947}, "sites": [["Pb", "8c", 0.25, 0.25, 0.25], ["Zr", "24e", 0.2769, 0, 0], ["O", "32f", 0.3841, 0.3841, 0.3841], ["F", "48h", 0, 0.164, 0.164]], "relaxed_in": "r²SCAN", "starting_structure": "a calculated one from the Materials Project"}, "values": {"conductivity_W_per_m_K": 1.7, "isotopically_pure_conductivity_W_per_m_K": 1.7, "conductivity_in_100_nm_grains_W_per_m_K": 1.6, "frequency_below_which_heat_is_carried_in_100_nm_grains_cm-1": {"50%": 114, "90%": 300}, "percent_of_heat_by_the_lowest_three_branches_in_100_nm_grains": 28, "lattice_thermal_diffusivity_mm2_per_s": 0.51, "isochoric_heat_capacity_MJ_per_m3_K": 3.34, "heat_carriers": {"median_free_path_nm": 2.9, "median_speed_km_per_s": 2.3, "median_lifetime_ps": 1.1, "percent_of_heat_capacity_that_carries_half_the_heat": 2.5}, "frequency_below_which_heat_is_carried_cm-1": {"50%": 102, "90%": 293}, "percent_of_heat_by_frequency_cm-1": {"0 to 50": 30, "50 to 100": 19, "100 to 150": 19, "150 to 200": 9, "200 to 250": 7, "250 to 300": 6, "300 to 350": 2, "350 to 400": 2, "400 to 450": 2, "over 450": 4}, "percent_of_heat_by_branch": {"1": 16, "2": 16, "3": 0, "4": 0, "5": 3, "6": 3, "7 to 84": 62}, "modes_that_carry_the_most_heat": [{"branch": 2, "at": "q = (1/5, 1/5, 1/5)", "equivalent_wavevectors": 8, "frequency_cm-1": 31, "speed_km_per_s": 2.3, "lifetime_ps": 10, "percent_of_heat": 8.2}, {"branch": 1, "at": "q = (1/5, 1/5, 1/5)", "equivalent_wavevectors": 8, "frequency_cm-1": 31, "speed_km_per_s": 2.3, "lifetime_ps": 10, "percent_of_heat": 8.2}, {"branch": 2, "at": "q = (2/5, 0, 0)", "equivalent_wavevectors": 6, "frequency_cm-1": 38, "speed_km_per_s": 2.4, "lifetime_ps": 7.7, "percent_of_heat": 4.4}, {"branch": 1, "at": "q = (2/5, 0, 0)", "equivalent_wavevectors": 6, "frequency_cm-1": 38, "speed_km_per_s": 2.4, "lifetime_ps": 7.7, "percent_of_heat": 4.4}, {"branch": 12, "at": "q = (3/5, 1/5, 1/5)", "equivalent_wavevectors": 24, "frequency_cm-1": 142, "speed_km_per_s": 3.6, "lifetime_ps": 0.79, "percent_of_heat": 3.1}, {"branch": 8, "at": "q = (3/5, 1/5, 1/5)", "equivalent_wavevectors": 24, "frequency_cm-1": 97, "speed_km_per_s": 2.9, "lifetime_ps": 1.2, "percent_of_heat": 2.9}, {"branch": 5, "at": "q = (1/5, 1/5, 1/5)", "equivalent_wavevectors": 8, "frequency_cm-1": 57, "speed_km_per_s": 2.5, "lifetime_ps": 2.8, "percent_of_heat": 2.7}, {"branch": 9, "at": "q = (2/5, 2/5, 0)", "equivalent_wavevectors": 12, "frequency_cm-1": 126, "speed_km_per_s": 4.7, "lifetime_ps": 0.71, "percent_of_heat": 2.6}], "heat_capacity_weighted_anharmonic_linewidth_percent_of_frequency": 5.1, "cubic_forces_at_classical_thermal_displacements_percent_of_harmonic": 19, "four_phonon_percent_of_heat_carrying_phonons_scattering": 13, "tunnelling_percent_of_conductivity": 40}, "ground_state": {"method": "r²SCAN", "program": "dft", "energy_above_hull_meV_per_atom": 0, "magnetic_order": "none"}, "notes_on_the_results": {"notes": ["The conductivity would be 10% higher without four-phonon scattering, and 1% lower in the relaxation-time approximation.", "Our own correction for the longest sound waves, which phono3py's mesh samples poorly, gives 8% of the conductivity.", "The grains' walls are taken to scatter every phonon. The conductivity in grains includes 0.68 W/(m K) of tunnelling, which was calculated again with the walls' scattering added to the modes' widths.", "Tunnelling isn't calculated again for the mean values without four-phonon scattering and with one isotope of each element, but is held at 0.68 W/(m K).", "By the fitted force constants, the lowest optical mode at Γ is 56 cm⁻¹, with 97% of its kinetic energy on Pb; and the lowest mode of the waves that double the cell, at L, is 48 cm⁻¹, moving the atoms mostly across the wavevector, with 84% of its kinetic energy on Pb and 10% on Zr. A mode can be low because its atoms are heavy, so these shares needn't show which atom is held most loosely.", "At 600 K its phonons are strongly damped. Heat then also shifts their frequencies, which is left out, and can change the value by a third or more.", "A separate calculation of its harmonic spectrum, by frozen waves, found no imaginary mode at its own wavevectors."]}, "run_times": {"this_property": ["Drawing of randomly displaced supercells: 2 s on 4 vCPUs (AMD EPYC).", "r²SCAN single point, 32 runs: from 8 s (112 atoms, 2 k-points) to 52 s (140 atoms, 2×2×2 k-mesh) on 16 vCPUs (AMD EPYC), summing to 10 min.", "r²SCAN DFPT permittivity and Born charges with their ground state (28 atoms, 3×3×3 k-mesh, further k-points of its own for the field's response): 11 s on 16 vCPUs (AMD EPYC).", "phono3py and FourPhonon, phonon Boltzmann transport with three-phonon scattering and randomly sampled four-phonon processes, after a fit of force constants to given forces (28 atoms, 125 three-phonon q-points): 1.8 min on 16 vCPUs (AMD EPYC).", "Together these used 3.2 vCPU-hours."]}}